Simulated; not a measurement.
{"formula": "ZnTiO3", "space_group": "R-3", "property": "band gap", "method": {"name": "HSE06, without phonons or spin–orbit coupling, but for the values that name the coupling", "program": "dft", "known_error": "In our tests on 35 oxides of early transition metals to which it gave over 4 eV, HSE06's gap was always wider than the measured one, mostly an edge of absorption, by 1.0 eV on average."}, "notes": ["HSE06's band edges were sought on its k-mesh, at points where the ground state's bands lie at or near their edges, and where its own levels pointed to a narrower gap. So a place that symmetry doesn't fix is usually taken from those bands, and is only rough.", "Coordinates of k are in the reciprocal axes of the conventional cell."], "caution": "The crystal's structure or ground state is in some doubt; see the notes after the results.", "values": {"band_gap_eV": 4.77, "gap_type": "indirect, but nearly direct", "valence_top_at": "near k = (0.52, −0.42, 0.21)", "conduction_bottom_at": "near k = (0.09, 0.39, 0.33)", "least_direct_gap_eV": 4.79, "least_direct_gap_at": "near k = (0.47, −0.41, 0.25)", "band_gap_with_spin_orbit_eV": 4.77}, "measured": ["Measured: band gap 3.1 eV.", "Measured: band gap 3.06 eV."], "structure": {"cell": {"a": 5.071, "c": 13.872}, "sites": [["Zn", "6c", 0, 0, 0.1393], ["Ti", "6c", 0, 0, 0.3541], ["O", "18f", 0.0164, 0.3702, 0.9209]], "relaxed_in": "r²SCAN", "starting_structure": "a calculated one from the Materials Project"}, "ground_state": {"method": "r²SCAN", "program": "dft", "energy_above_hull_meV_per_atom": 9, "band_gap_eV": 3.48, "magnetic_order": "none"}, "notes_on_the_results": {"notes": ["At their nearest, the two edges' k-points lie 0.24 Å⁻¹ apart.", "Spin–orbit coupling doesn't change the gap in r²SCAN on this structure, and so is taken not to change HSE06's.", "The remaining notes are on the crystal's structure and ground state.", "Only estimates put some other structures of this formula higher, so one may still be lower. They rest partly on a stored DFT result in the DFT code's r²SCAN, and partly on structures that a learned potential relaxed, and DFT didn't."]}, "run_times": {"this_property": ["HSE06 single point with band energies (10 atoms, 4×4×4 k-mesh, bands at 4 k-points): 30 s on 16 vCPUs (AMD EPYC).", "r²SCAN+SOC single point with band energies (10 atoms, 98 k-points, with a search for the band edges): 78 s on 16 vCPUs (Intel Xeon).", "Together these used 29 vCPU-minutes.", "Of these, the runs added for a study of the band edges with spin–orbit coupling used 21 vCPU-minutes."]}}